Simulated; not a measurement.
{"formula": "InGaS3", "space_group": "P1", "property": "electric field gradients and quadrupole couplings", "method": {"name": "r²SCAN+rVV10", "program": "dft", "known_error": "In our tests on 74 crystals, 83 quadrupole couplings of various elements lay typically 10% from the measured ones, and within 25% four times in five, though small ones can be far off."}, "notes": ["The gradients are for atoms at rest. Vzz is the tensor's principal value of largest size. A coupling is the size of eQVzz/h, for the isotope's tabulated quadrupole moment Q (Stone, IAEA, INDC(NDS)-0833, 2021). A site's number counts its element's sites in the structure's order.", "Spin–orbit coupling is left out, which can move the gradients at and beside In. In our tests it moved some heavy elements' by next to nothing, and Bi's in Bi₂Se₃ by over half."], "caution": "Some of these results are doubtful; see the notes after them.", "values": {"sites": {"In1": {"Vzz_1e21_V_per_m2": -1.56, "asymmetry": 0.15, "isotope": "115In", "quadrupole_coupling_size_MHz": 29.1, "highest_NQR_line_MHz": 4.84}, "In2": {"Vzz_1e21_V_per_m2": 5.59, "asymmetry": 0.94, "isotope": "115In", "quadrupole_coupling_size_MHz": 104, "highest_NQR_line_MHz": 16.1}, "In3": {"Vzz_1e21_V_per_m2": -5.29, "asymmetry": 0.7, "isotope": "115In", "quadrupole_coupling_size_MHz": 98.7, "highest_NQR_line_MHz": 15.8}, "In4": {"Vzz_1e21_V_per_m2": -1.83, "asymmetry": 0.31, "isotope": "115In", "quadrupole_coupling_size_MHz": 34.1, "highest_NQR_line_MHz": 5.64}, "In5": {"Vzz_1e21_V_per_m2": -6.71, "asymmetry": 0.92, "isotope": "115In", "quadrupole_coupling_size_MHz": 125, "highest_NQR_line_MHz": 19.4}, "Ga1": {"Vzz_1e21_V_per_m2": 6.54, "asymmetry": 0.94, "Vzz_axis": "at 87° to its shortest bond (to S)", "isotope": "69Ga", "quadrupole_coupling_size_MHz": 27.1, "highest_NQR_line_MHz": 15.4}, "Ga2": {"Vzz_1e21_V_per_m2": 6.25, "asymmetry": 0.99, "isotope": "69Ga", "quadrupole_coupling_size_MHz": 25.8, "highest_NQR_line_MHz": 14.9}, "Ga3": {"Vzz_1e21_V_per_m2": 7.79, "asymmetry": 0.95, "Vzz_axis": "towards a neighbouring S", "isotope": "69Ga", "quadrupole_coupling_size_MHz": 32.2, "highest_NQR_line_MHz": 18.3}, "Ga4": {"Vzz_1e21_V_per_m2": -6.65, "asymmetry": 0.02, "Vzz_axis": "towards a neighbouring S", "isotope": "69Ga", "quadrupole_coupling_size_MHz": 27.5, "highest_NQR_line_MHz": 13.8}, "Ga5": {"Vzz_1e21_V_per_m2": -4.76, "asymmetry": 0.03, "Vzz_axis": "towards a neighbouring S", "isotope": "69Ga", "quadrupole_coupling_size_MHz": 19.7, "highest_NQR_line_MHz": 9.85}, "S1": {"Vzz_1e21_V_per_m2": 8.38, "asymmetry": 0.13, "isotope": "33S", "quadrupole_coupling_size_MHz": 14.1, "highest_NQR_line_MHz": 7.05}, "S2": {"Vzz_1e21_V_per_m2": -12.9, "asymmetry": 0.69, "isotope": "33S", "quadrupole_coupling_size_MHz": 21.7, "highest_NQR_line_MHz": 11.7}, "S3": {"Vzz_1e21_V_per_m2": -12.3, "asymmetry": 0.73, "isotope": "33S", "quadrupole_coupling_size_MHz": 20.6, "highest_NQR_line_MHz": 11.2}, "S4": {"Vzz_1e21_V_per_m2": 3.03, "asymmetry": 0.36, "isotope": "33S", "quadrupole_coupling_size_MHz": 5.08, "highest_NQR_line_MHz": 2.6}, "S5": {"Vzz_1e21_V_per_m2": -8.54, "asymmetry": 0.78, "isotope": "33S", "quadrupole_coupling_size_MHz": 14.3, "highest_NQR_line_MHz": 7.86}, "S6": {"Vzz_1e21_V_per_m2": 8.38, "asymmetry": 0.09, "isotope": "33S", "quadrupole_coupling_size_MHz": 14.1, "highest_NQR_line_MHz": 7.04}, "S7": {"Vzz_1e21_V_per_m2": -7.0, "asymmetry": 0.11, "isotope": "33S", "quadrupole_coupling_size_MHz": 11.8, "highest_NQR_line_MHz": 5.89}, "S8": {"Vzz_1e21_V_per_m2": 9.63, "asymmetry": 0.13, "isotope": "33S", "quadrupole_coupling_size_MHz": 16.2, "highest_NQR_line_MHz": 8.1}, "S9": {"Vzz_1e21_V_per_m2": -4.39, "asymmetry": 0.17, "isotope": "33S", "quadrupole_coupling_size_MHz": 7.36, "highest_NQR_line_MHz": 3.7}, "S10": {"Vzz_1e21_V_per_m2": -15.2, "asymmetry": 0.69, "isotope": "33S", "quadrupole_coupling_size_MHz": 25.4, "highest_NQR_line_MHz": 13.7}, "S11": {"Vzz_1e21_V_per_m2": -7.21, "asymmetry": 0.6, "isotope": "33S", "quadrupole_coupling_size_MHz": 12.1, "highest_NQR_line_MHz": 6.4}, "S12": {"Vzz_1e21_V_per_m2": -6.81, "asymmetry": 0.08, "isotope": "33S", "quadrupole_coupling_size_MHz": 11.4, "highest_NQR_line_MHz": 5.72}, "S13": {"Vzz_1e21_V_per_m2": -7.53, "asymmetry": 0.09, "isotope": "33S", "quadrupole_coupling_size_MHz": 12.6, "highest_NQR_line_MHz": 6.33}, "S14": {"Vzz_1e21_V_per_m2": -4.98, "asymmetry": 0.22, "isotope": "33S", "quadrupole_coupling_size_MHz": 8.36, "highest_NQR_line_MHz": 4.21}, "S15": {"Vzz_1e21_V_per_m2": -8.63, "asymmetry": 0.74, "isotope": "33S", "quadrupole_coupling_size_MHz": 14.5, "highest_NQR_line_MHz": 7.87}}}, "structure": {"cell": {"a": 6.625, "b": 6.616, "c": 15.143, "alpha": 82.13, "beta": 85.87, "gamma": 60}, "sites": [["In", "1a", 0, 0, 0], ["In", "1a", -0.0095, 0.5864, 0.2643], ["In", "1a", 0.3277, 0.9339, 0.2645], ["In", "1a", 0.3368, 0.3343, 0.0005], ["In", "1a", 0.6746, 0.2399, 0.2723], ["Ga", "1a", 0.0218, 0.4032, 0.7084], ["Ga", "1a", 0.3099, 0.7591, 0.7085], ["Ga", "1a", 0.3476, 0.4928, 0.5139], ["Ga", "1a", 0.6655, 0.8425, 0.5782], ["Ga", "1a", 0.6649, 0.6664, 0.0155], ["S", "1a", 0.0018, 0.9477, 0.1635], ["S", "1a", 0.0101, 0.0767, 0.7611], ["S", "1a", 0.3236, 0.4188, 0.7597], ["S", "1a", 0.3276, 0.5646, 0.3522], ["S", "1a", 0.327, 0.8299, 0.5511], ["S", "1a", 0.3373, 0.291, 0.1636], ["S", "1a", 0.3653, 0.6865, 0.9403], ["S", "1a", 0.6584, 0.6185, 0.1629], ["S", "1a", 0.6633, 0.8862, 0.3526], ["S", "1a", 0.6859, 0.1676, 0.5398], ["S", "1a", 0.6654, 0.7433, 0.7325], ["S", "1a", 0.6676, 0.9907, 0.9388], ["S", "1a", 0.9715, 0.3829, 0.9431], ["S", "1a", 0.9998, 0.229, 0.3522], ["S", "1a", 1.0054, 0.492, 0.551]], "relaxed_in": "r²SCAN+rVV10", "starting_structure": "a calculated one from the Materials Project"}, "ground_state": {"method": "r²SCAN+rVV10", "program": "dft", "energy_above_hull_meV_per_atom": 51, "magnetic_order": "none"}, "notes_on_the_results": {"notes": ["By Löwdin's projections, Ga1's p orbital along the axis of Vzz holds 0.52 electrons, and the two across it 0.57 each on average; Ga3's p orbital along the axis of Vzz holds 0.51 electrons, and the two across it 0.56 each on average; Ga4's p orbital along the axis of Vzz holds 0.57 electrons, and the two across it 0.52 each on average. These counts move charge from anions to cations, so they compare only between sites with like neighbours, and to about 0.03 electron. In our tests an imbalance of under 0.2 electron followed the gradient poorly.", "Where the asymmetry is near 1, Vzz's sign and axis say little.", "The remaining notes are on the crystal's structure and ground state.", "The crystal's relaxation moved far from the starting structure.", "The crystal lies 51 meV per atom above another structure of this formula, one from the Materials Project in space group Cmc2_1.", "At its size, the gap in r²SCAN+rVV10 is typically 20 to 40% too narrow, by our tests, and can be under half the real one."]}, "run_times": {"this_property": ["r²SCAN+rVV10 single point with electric field gradients (25 atoms, 72 k-points): 45 s on 16 vCPUs (Intel Xeon).", "r²SCAN+rVV10 single point (25 atoms, 72 k-points): 60 s on 16 vCPUs (Intel Xeon).", "Together these used 28 vCPU-minutes."]}}